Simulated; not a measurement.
{"formula": "In2S3", "space_group": "C2/m", "property": "spin–orbit splittings at the band edges", "method": {"name": "r²SCAN with spin–orbit coupling", "program": "dft", "known_error": "In our tests on 11 semiconductors with no atom heavier than tellurium, r²SCAN's split-off energies were typically 5% under the measured ones (in Carrier and Wei, arXiv:cond-mat/0403409), while its gaps are usually too narrow, and its spin splittings have had only one test against measurement (Sakano et al., arXiv:1205.3005)."}, "notes": ["The bands, and so the gap, were made self-consistent with spin–orbit coupling, with no atom moved.", "The crystal has an inversion, which with time reversal keeps every level twofold, so no band's spins are split.", "Coordinates of k are in the reciprocal axes of the conventional cell.", "The remaining notes are on the crystal's structure and ground state.", "The gap in r²SCAN is typically 20 to 30% too narrow, by our tests."], "values": {"r²SCAN_gap_without_the_coupling_eV": 1.33, "r²SCAN_gap_with_the_coupling_eV": 1.33, "valence_top_at": "near k = (0.43, 0, −0.6)", "conduction_bottom_at": "near k = (0.36, 1, −0.4)", "valence_spin_splitting_meV": 0, "valence_spin_splitting_coefficient_α_eV_Å": 0, "conduction_spin_splitting_meV": 0, "conduction_spin_splitting_coefficient_α_eV_Å": 0}, "measured": ["Measured on In2S3 (β, I41/amd): band gap 2.0 eV.", "Measured on In2S3 (β, I41/amd): band gap 2.0 eV (direct).", "Measured on In2S3 (I41/amd): band gap 2.12 eV (powder, optical characterisation)."], "structure": {"cell": {"a": 6.575, "b": 11.39, "c": 6.594, "beta": 109.81}, "sites": [["In", "2a", 0, 0, 0], ["In", "2d", 0, 0.5, 0.5], ["In", "4g", 0, 0.3419, 0], ["S", "4i", 0.2615, 0, 0.7434], ["S", "8j", 0.2478, 0.3397, 0.7711]], "relaxed_in": "r²SCAN", "starting_structure": "a calculated one from the Alexandria database"}, "ground_state": {"method": "r²SCAN", "program": "dft", "energy_above_hull_meV_per_atom": 32, "magnetic_order": "none"}, "notes_on_the_results": {"notes": ["Without the coupling, neither edge is a threefold level that lies clear of the other bands, so no split-off energy is given.", "The remaining notes are on the crystal's structure and ground state.", "The crystal lies 32 meV per atom above another structure of this formula, a measured one (COD 4000813) in space group I4_1/amd."]}, "run_times": {"this_property": ["r²SCAN+SOC single point with band energies (10 atoms, 36 k-points, with a search for the band edges over many further k-points): 11 s on 16 vCPUs (AMD EPYC)."]}}